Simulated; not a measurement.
{"formula": "ZnS", "space_group": "P3m1", "property": "elastic stiffness", "method": {"name": "r²SCAN, from the stresses under strains of about 1% with the atoms relaxed, at 0 K", "program": "dft", "known_error": "In our tests of r²SCAN on semiconductors and insulators without moments, the bulk modulus was typically 6% from the measured one (167 crystals), and the shear modulus 4%, mostly too high (57)."}, "notes": ["The constants are the independent ones, in Voigt's notation, with x along a and y in the plane of a and b.", "The first three moduli are a polycrystal's, as Hill's means of Reuss's and Voigt's bounds, and they give the sound speeds and the Debye temperature. The hydrostatic bulk modulus is a single crystal's, in the limit of zero pressure. The minimum conductivity is Cahill's estimate of what vibrations alone would carry in the same solid fully disordered, at high temperature, and isn't the crystal's.", "An elastically stable crystal can still have unstable vibrations.", "The remaining notes are on the crystal's structure and ground state.", "The gap in r²SCAN is typically 20 to 30% too narrow, by our tests."], "structure": {"cell": {"a": 3.809, "c": 43.622}, "sites": [["Zn", "1a", 0, 0, 0], ["Zn", "1a", 0, 0, 0.143], ["Zn", "1a", 0, 0, 0.2861], ["Zn", "1a", 0, 0, 0.5003], ["Zn", "1a", 0, 0, 0.7144], ["Zn", "1b", "1/3", "2/3", 0.0714], ["Zn", "1b", "1/3", "2/3", 0.2145], ["Zn", "1b", "1/3", "2/3", 0.3575], ["Zn", "1b", "1/3", "2/3", 0.6431], ["Zn", "1b", "1/3", "2/3", 0.8572], ["Zn", "1c", "2/3", "1/3", 0.4289], ["Zn", "1c", "2/3", "1/3", 0.5718], ["Zn", "1c", "2/3", "1/3", 0.7858], ["Zn", "1c", "2/3", "1/3", 0.9287], ["S", "1a", 0, 0, 0.0535], ["S", "1a", 0, 0, 0.1966], ["S", "1a", 0, 0, 0.3397], ["S", "1a", 0, 0, 0.5539], ["S", "1a", 0, 0, 0.7679], ["S", "1b", "1/3", "2/3", 0.125], ["S", "1b", "1/3", "2/3", 0.2681], ["S", "1b", "1/3", "2/3", 0.411], ["S", "1b", "1/3", "2/3", 0.6966], ["S", "1b", "1/3", "2/3", 0.9108], ["S", "1c", "2/3", "1/3", 0.4823], ["S", "1c", "2/3", "1/3", 0.6253], ["S", "1c", "2/3", "1/3", 0.8393], ["S", "1c", "2/3", "1/3", 0.9822]], "relaxed_in": "r²SCAN", "starting_structure": "a calculated one from the Materials Project"}, "values": {"bulk_modulus_GPa": 78.4, "shear_modulus_GPa": 35.6, "young_modulus_GPa": 92.7, "poisson_ratio": 0.3, "elastically_stable": true, "elastic_constants_GPa": {"C11": 129, "C12": 59.7, "C13": 45.0, "C33": 148, "C44": 30.4, "C14": 0.0}, "density_g_per_cm3": 4.13, "hydrostatic_bulk_modulus_GPa": 78.4, "bulk_modulus_bounds_GPa": [78.4, 78.4], "shear_modulus_bounds_GPa": [34.9, 36.2], "universal_anisotropy_index": 0.18, "bulk_over_shear_modulus": 2.2, "young_moduli_along_x_y_z_GPa": [97.1, 97.1, 127], "linear_compressibilities_along_x_y_z_per_TPa": [4.31, 4.31, 4.14], "longitudinal_sound_speed_km_per_s": 5.52, "transverse_sound_speed_km_per_s": 2.93, "mean_sound_speed_km_per_s": 3.28, "debye_temperature_K": 362, "minimum_lattice_thermal_conductivity_W_per_m_K": 0.87}, "measured": ["Measured on ZnS (zincblende, F-43m): Debye temperature 339 K (calorimetric, low-temperature limit).", "Measured on ZnS (cubic, F-43m): Debye temperature 315 K (300 K).", "Measured on ZnS (phase not stated): Debye temperature 315 K.", "Measured on ZnS (sphalerite, F-43m): Poisson's ratio 0.29 (CVD material).", "Measured on ZnS (F-43m): Poisson's ratio 0.318 (isotropic average of measured elastic constants).", "Measured on ZnS (phase not stated): Poisson's ratio 0.29 (CVD).", "Measured on ZnS (phase not stated): Young's modulus 74 GPa.", "Measured on ZnS (zinc blende, F-43m): Young's modulus 74.5 GPa.", "Measured on ZnS (F-43m): Young's modulus 87.6 GPa.", "Measured on ZnS (phase not stated): bulk modulus 77 GPa.", "Measured on ZnS (zincblende, F-43m): bulk modulus 77.6 GPa.", "Measured on ZnS (phase not stated): density 4.09 g/cm³ (Irtran 2).", "Measured on ZnS (phase not stated): density 4.102 g/cm³.", "Measured on ZnS (α, P63mc): density 4.087 g/cm³.", "Measured on ZnS (F-43m): longitudinal speed of sound 5.398 km/s (295 K, Voigt-Reuss-Hill average of measured elastic constants).", "Measured on ZnS (F-43m): longitudinal speed of sound 5.4 km/s (from the elastic moduli and density).", "Measured on ZnS (sphalerite, F-43m): longitudinal speed of sound 5.31 km/s.", "Measured on ZnS (cubic, F-43m): shear modulus 33 GPa (polycrystal, 293 K).", "Measured on ZnS (sphalerite, F-43m): shear modulus 31.5 GPa (298 K).", "Measured on ZnS (sphalerite, F-43m): shear modulus 32.3 GPa (isotropic polycrystal average).", "Measured on ZnS (sphalerite, F-43m): transverse speed of sound 2.56 km/s.", "Measured on ZnS (sphalerite, F-43m): transverse speed of sound 2.56 km/s (mean value for mineral)."], "ground_state": {"method": "r²SCAN", "program": "dft", "energy_above_hull_meV_per_atom": 0, "magnetic_order": "none"}, "run_times": {"this_property": ["r²SCAN relaxation in a fixed cell for the elastic constants, 5 runs (28 atoms, 64 k-points): from 12 s (1 step) to 66 s (3 steps) on 16 vCPUs (AMD EPYC), summing to 4.1 min."]}}